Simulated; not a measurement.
{"material": "amorphous Ga₆₈In₂₅Zn₇ oxide", "family": "amorphous oxide semiconductors", "design": {"base": "Ga", "second": "Zn", "second_percent": 7, "third": "In", "third_percent": 25, "fourth": null, "fourth_percent": 0}, "nominal_atomic_percent": {"Ga": 27.59, "In": 10.14, "O": 59.43, "Zn": 2.84}, "method": "One cell of this glass, which learned potentials quenched from the melt and DFT then relaxed. One cell's values scatter about the glass's. Springs kept the hot anions from pairing. So fast a quench leaves more disorder than a real glass has, and the composition may really crystallise or unmix. VASP then calculated the cells in r²SCAN+rVV10 at one k-point, without spin. A cell counts as relaxed if no force is over 0.15 eV/Å. A learned potential proposes how the ions follow a strain or a field, and directions in which it slides are pinned. That can leave one cell's modulus a fifth too high. The moduli are Voigt's averages, an upper bound. Neighbours are counted within 1.32 times the cation's usual distance to its three nearest anions, and their means are over the cations. The mean bond length averages each kind of bond's median. The formation energy is from the elements' crystals and molecules, whose runs had their own cutoff and k-meshes, with no correction. The electrons' responses are plain r²SCAN's. ε∞ is from our DFT code, by perturbation theory on a 3×3×3 mesh, with the cells as VASP had relaxed them. The ions' part of κ is VASP's, with Born charges from a finite field at one k-point. The spectrum is VASP's, of independent electrons on a 3×3×3 mesh, with the empty bands raised by HSE06's shift. Tauc's line is fitted where α is 30,000 to 200,000 per cm, and no gap is given where it ends well below the cells' lowest transitions. The index is at 633 nm, from our DFT code's ε∞, with that spectrum's dispersion.", "check_against_measurements": {"summary": "Against measurements on dense films and bulk glasses of oxides and oxynitrides, this method's mean error, and its root-mean-square error in a change, were: density 1% low and 5% (45 cases); Young's modulus 18% low and 21% (29 cases); index 1% high and 3% (34 cases); dielectric constant κ 3% low and 37% (76 cases); Tauc gap 13% low and 23% (31 cases, and 1 with no value). Over amorphous materials of all sorts, they were 1% high and 2% for 50 bond lengths, and 1% high and 13% for 53 coordination numbers. No formation energy or thermal conductivity was compared. Those cases had ε∞ from VASP's finite field at one k-point, so the index and κ with our DFT code's ε∞ haven't been compared with measurements.", "properties": {"density": {"bar": "met", "least_change_taken_as_resolved": "12%"}, "Young's modulus": {"bar": "missed, with an error in a change of 21% (23% among films), against a bar of 11% and 64% for predicting no change", "least_change_taken_as_resolved": "26%"}, "refractive index": {"bar": "missed, with an error in a change of 4.1% among films, against a bar of 3.5% and 19% for predicting no change", "least_change_taken_as_resolved": "7%"}, "dielectric constant κ": {"bar": "missed, with an error in a change of 37% (45% among films), against a bar of 15% and 90% for predicting no change", "least_change_taken_as_resolved": "57%"}, "mean bond length": {"bar": "missed, with an error in a change of 2.7% among films, against a bar of 2% and 22% for predicting no change", "least_change_taken_as_resolved": "4%"}, "mean coordination number": {"bar": "missed, with an error in a change of 13% (15% among films), against a bar of 10% and 69% for predicting no change", "least_change_taken_as_resolved": "17%"}}}, "atoms_in_the_cell": {"Ga": 28, "In": 10, "O": 60, "Zn": 3}, "density_g_per_cm3": 5.782, "youngs_modulus_gpa": 107.68, "mean_coordination": 4.878, "mean_bond_length_angstrom": 1.979, "formation_energy_ev_per_atom": -1.923, "static_dielectric_constant": 13.078, "refractive_index": 2.005, "bulk_modulus_gpa": 99.262, "shear_modulus_gpa": 40.813, "electronic_dielectric_constant": 3.873, "hse06_gap_between_levels_at_gamma_ev": 3.038, "failures": [], "structure_from_the_learned_potential": {"cubic_cell_side_angstrom": 10.721, "positions_angstrom": {"Ga": [[3.239, 1.138, 4.75], [6.941, 10.197, 5.108], [10.573, 0.503, 0.905], [6.801, 2.591, 8.8], [1.246, 0.108, 7.003], [5.661, 0.53, 2.813], [7.725, 9.552, 0.413], [5.405, 1.231, 0.116], [4.297, 8.37, 5.711], [1.12, 5.041, 6.079], [0.51, 2.331, 4.576], [5.512, 3.472, 5.441], [10.421, 6.226, 8.751], [5.112, 8.047, 2.897], [9.843, 7.695, 6.118], [2.815, 10.131, 1.838], [7.392, 7.528, 4.615], [2.79, 8.269, 8.268], [8.483, 0.348, 7.923], [10.696, 3.755, 10.673], [0.212, 5.094, 2.756], [5.483, 4.004, 2.004], [4.225, 5.638, 7.425], [8.234, 3.088, 0.918], [9.858, 3.279, 7.774], [10.34, 9.314, 8.859], [4.488, 8.933, 10.363], [2.2, 0.798, 9.982]], "In": [[7.334, 5.291, 6.953], [8.336, 2.651, 4.107], [2.332, 3.568, 8.667], [10.429, 7.975, 1.259], [1.712, 7.653, 3.714], [6.797, 8.517, 8.06], [4.479, 0.469, 7.442], [2.579, 5.914, 0.275], [7.894, 6.053, 1.615], [2.698, 2.72, 1.731]], "O": [[0.642, 10.481, 10.082], [6.092, 4.075, 8.222], [3.742, 10.674, 0.079], [1.292, 9.123, 7.749], [6.963, 10.517, 6.997], [2.468, 1.047, 8.106], [1.64, 0.919, 1.381], [2.29, 2.713, 3.87], [6.292, 8.836, 10.087], [2.698, 4.483, 6.862], [3.039, 7.752, 10.009], [9.504, 9.979, 1.714], [3.764, 7.581, 4.114], [7.401, 3.613, 2.468], [9.139, 4.954, 8.175], [1.331, 6.625, 1.836], [4.916, 3.877, 3.764], [3.369, 7.226, 6.866], [6.874, 2.54, 10.613], [6.528, 6.887, 3.146], [6.139, 5.296, 0.819], [9.086, 4.641, 0.35], [9.026, 8.272, 7.697], [5.562, 1.227, 8.989], [6.768, 1.133, 4.194], [10.188, 0.071, 7.442], [7.351, 3.511, 5.703], [4.381, 9.29, 8.377], [6.142, 8.262, 5.905], [9.639, 6.431, 2.701], [2.887, 2.503, 10.319], [8.392, 2.171, 8.002], [0.996, 5.184, 9.673], [5.877, 9.551, 3.651], [8.392, 9.112, 4.708], [0.19, 3.404, 6.251], [4.468, 1.999, 5.917], [3.624, 4.717, 1.729], [4.116, 8.634, 1.52], [8.632, 10.192, 9.571], [8.485, 6.458, 5.594], [6.499, 0.096, 1.177], [8.361, 7.862, 0.743], [1.523, 5.53, 4.307], [0.354, 6.459, 6.971], [0.215, 8.506, 4.873], [3.784, 5.169, 9.233], [9.773, 2.127, 0.728], [9.807, 1.145, 4.242], [1.308, 9.235, 2.411], [3.775, 0.395, 3.121], [1.041, 4.032, 1.423], [0.336, 2.789, 9.079], [5.291, 5.239, 6.007], [4.891, 2.192, 1.643], [10.182, 3.679, 3.703], [10.647, 7.715, 9.826], [3.75, 10.128, 5.791], [6.118, 6.582, 8.226], [1.513, 0.863, 5.384]], "Zn": [[9.975, 9.972, 3.818], [5.746, 5.342, 9.722], [3.201, 4.665, 3.799]]}}, "structure_relaxed_by_dft": {"cubic_cell_side_angstrom": 10.692, "positions_angstrom": {"Ga": [[3.228, 1.148, 4.735], [6.931, 10.168, 5.089], [10.533, 0.502, 0.91], [6.748, 2.596, 8.757], [1.238, 0.097, 6.965], [5.647, 0.548, 2.805], [7.716, 9.531, 0.438], [5.366, 1.24, 0.113], [4.289, 8.322, 5.694], [1.133, 5.024, 6.065], [0.511, 2.33, 4.551], [5.511, 3.464, 5.444], [10.379, 6.214, 8.738], [5.103, 8.008, 2.879], [9.829, 7.678, 6.099], [2.799, 10.105, 1.826], [7.384, 7.495, 4.6], [2.763, 8.223, 8.24], [8.444, 0.353, 7.909], [10.671, 3.747, 10.641], [0.227, 5.099, 2.755], [5.469, 4.011, 2.003], [4.239, 5.611, 7.398], [8.194, 3.089, 0.898], [9.839, 3.263, 7.76], [10.309, 9.292, 8.835], [4.469, 8.899, 10.328], [2.19, 0.804, 9.951]], "In": [[7.321, 5.285, 6.931], [8.316, 2.663, 4.094], [2.35, 3.551, 8.64], [10.397, 7.954, 1.259], [1.713, 7.647, 3.707], [6.788, 8.489, 8.058], [4.486, 0.444, 7.405], [2.573, 5.899, 0.28], [7.88, 6.024, 1.622], [2.703, 2.725, 1.744]], "O": [[0.637, 10.442, 10.06], [5.998, 4.057, 8.148], [3.733, 10.645, 0.08], [1.266, 9.083, 7.715], [6.92, 10.49, 6.979], [2.474, 1.033, 8.073], [1.627, 0.936, 1.375], [2.294, 2.73, 3.87], [6.276, 8.816, 10.076], [2.723, 4.449, 6.826], [2.999, 7.73, 9.991], [9.442, 9.953, 1.704], [3.759, 7.513, 4.094], [7.388, 3.638, 2.464], [9.096, 4.933, 8.169], [1.329, 6.614, 1.834], [4.913, 3.853, 3.764], [3.344, 7.18, 6.838], [6.788, 2.615, 10.578], [6.518, 6.843, 3.131], [6.107, 5.315, 0.819], [9.059, 4.651, 0.339], [8.998, 8.23, 7.69], [5.564, 1.186, 8.96], [6.751, 1.147, 4.193], [10.146, 0.08, 7.398], [7.356, 3.489, 5.717], [4.362, 9.243, 8.349], [6.138, 8.221, 5.897], [9.614, 6.434, 2.718], [2.934, 2.498, 10.296], [8.366, 2.175, 8.019], [1.0, 5.167, 9.639], [5.881, 9.517, 3.62], [8.393, 9.08, 4.712], [0.202, 3.381, 6.237], [4.458, 1.991, 5.916], [3.616, 4.732, 1.748], [4.083, 8.592, 1.513], [8.609, 10.161, 9.55], [8.486, 6.42, 5.574], [6.502, 0.13, 1.171], [8.337, 7.821, 0.737], [1.524, 5.535, 4.301], [0.362, 6.44, 6.964], [0.248, 8.507, 4.884], [3.768, 5.164, 9.216], [9.727, 2.124, 0.704], [9.774, 1.147, 4.191], [1.275, 9.223, 2.402], [3.761, 0.381, 3.115], [1.044, 4.017, 1.421], [0.365, 2.755, 9.058], [5.303, 5.264, 5.948], [4.878, 2.185, 1.668], [10.15, 3.692, 3.702], [10.62, 7.695, 9.818], [3.73, 10.081, 5.759], [6.107, 6.558, 8.217], [1.492, 0.838, 5.337]], "Zn": [[9.972, 9.95, 3.823], [5.72, 5.32, 9.7], [3.231, 4.715, 3.816]]}}, "run_times": ["r²SCAN response to a field in our DFT code, 4 runs (99 to 101 atoms): 26 to 32 s each on one H100."]}